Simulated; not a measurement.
{"formula": "CrSi2", "space_group": "P6_222", "property": "electronic permittivity and Born charges", "method": {"name": "HSE06 perturbation theory, with the ions held, on the structure from r²SCAN", "program": "dft", "known_error": "In our tests of HSE06 on 19 crystals without moments, the electronic permittivity was typically 2% from the measured one, and at worst 35% too low."}, "notes": ["The indices and the reflectance, at normal incidence, hold well below the gap and above the vibrations, and the polarisability is by Clausius and Mossotti's relation. A single permittivity is a mean over directions, and the single index and the reflectance follow from the mean electronic permittivity. The principal indices are listed lowest first, and the birefringence is their spread.", "Tensors have x along a and y in the plane of a and b, and a Born tensor is that of the atom at its site's listed position, with a row for each direction of the field.", "The structure's stability wasn't tested in HSE06.", "The remaining notes are on the crystal's structure and ground state.", "A real form can lie above another if it is made at high pressure or temperature. DFT can also misrank two forms, as r²SCAN puts rutile above anatase, and hcp Co above bcc.", "r²SCAN puts the magnetic metals Cr, Fe and Co too low in energy beside many of their compounds, so one that has been made can seem unstable, most of all where that element is among its competing phases.", "In an intermetallic compound, boride, carbide or silicide of a transition metal, the gap in r²SCAN can be too wide as well as too narrow."], "caution": "Some of these results are doubtful; see the notes after them.", "values": {"electronic_permittivity": 23.5, "refractive_index": 4.85, "principal_refractive_indices": [4.539, 5.001, 5.001], "birefringence": 0.462, "reflectance_below_the_gap": 0.433, "electronic_polarisability_Å3_per_formula_unit": 7.32, "electronic_permittivity_tensor": [[25.0, 0, 0], [0, 25.0, 0], [0, 0, 20.6]], "born_charges_e": [{"site": "Cr", "mean": -7.61, "tensor": [[-7.6, 0, 0], [0, -7.71, 0], [0, 0, -7.54]]}, {"site": "Si", "mean": 3.81, "tensor": [[4.05, 0, 0.82], [0, 3.6, 0], [0.65, 0, 3.77]]}]}, "measured": ["Measured: electronic permittivity 30 (optical reflectivity).", "Measured: electronic permittivity 28.1.", "Measured on CrSi2 (P6222): refractive index 5.462 (at 1549.8 nm, polycrystalline film).", "Measured on CrSi2 (P6222): refractive index 2.702 (at 590.4 nm, polycrystalline film)."], "structure": {"cell": {"a": 4.365, "c": 6.314}, "sites": [["Cr", "3c", 0.5, 0, 0], ["Si", "6i", 0.1661, 0.3322, 0]], "relaxed_in": "r²SCAN", "starting_structure": "a measured one from the Crystallography Open Database"}, "ground_state": {"method": "r²SCAN", "program": "dft", "energy_above_hull_meV_per_atom": 21, "magnetic_order": "none"}, "notes_on_the_results": {"notes": ["Where the gap without exact exchange is narrow or closed, as it is here, HSE06's electronic permittivity can be far off.", "The remaining notes are on the crystal's structure and ground state.", "The crystal lies 21 meV per atom above another structure of this formula, one from the Materials Project in space group I4/mmm."]}, "run_times": {"this_property": ["HSE06 single point (9 atoms, 100 k-points): 14 s on 16 vCPUs (AMD EPYC).", "HSE06 DFPT permittivity and Born charges with their ground state (9 atoms, 100 k-points, 144-point k-mesh for the field's response in a reduced basis, 18-point k-mesh for the exact exchange in that response): 3.8 min on 16 vCPUs (AMD EPYC).", "Together these used 65 vCPU-minutes."]}}